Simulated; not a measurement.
{"formula": "La8Rh3Ir2", "space_group": "C2/m", "property": "Bader charges", "method": {"name": "r²SCAN, with Bader's analysis of the density", "program": "our DFT code", "known_error": "In our tests on over 100 crystals, our DFT code's and VASP's mean charges of an element differed by 0.01 e in the median, and by about 0.3 e at most, in perchlorates, where our DFT code's match a calculation with all the electrons."}, "notes": ["Sites are numbered by element in the order of the structure's list, and are given only where an element's atoms differ by 0.05 e or more.", "A Bader charge is not an oxidation state: in a salt it's usually smaller, and in an alloy it also counts how the atoms share the space.", "Our own script averages the atoms' charges, and gives any maximum of the density on a bond between two like atoms of a non-metal or metalloid to those atoms.", "The values leave out spin–orbit coupling."], "caution": "Some of these results are doubtful; see the notes after them.", "values": {"mean_charges_e": null}, "structure": {"cell": {"a": 14.589, "b": 8.452, "c": 7.099, "beta": 110.18}, "sites": [["La", "4i", 0.1175, 0, 0.7436], ["La", "4i", 0.3765, 0, 0.2855], ["La", "8j", 0.1269, 0.2347, 0.2675], ["Rh", "2a", 0, 0, 0], ["Rh", "4h", 0, 0.2539, 0.5], ["Ir", "4i", 0.2553, 0, 0.5273]], "relaxed_in": "r²SCAN", "starting_structure": "a calculated one from the Alexandria database"}, "ground_state": {"method": "r²SCAN", "program": "our DFT code", "energy_above_hull_meV_per_atom": 23, "magnetic_order": "ferromagnetic", "kind_of_order_is_decided_in_this_method": false}, "notes_on_the_results": {"notes": ["A run for this analysis departs from the ground state's: a moment differs by 0.43 μB. So one of the two isn't converged, or they are in different states. For that reason its figures, which follow, don't count as the crystal's values.", "Bader charges, in e, as each element's mean: La +1.14, Rh −1.72 and Ir −1.99.", "Where an element's atoms differ, their charges by site are: La1 +1.14, La2 +1.02 and La3 +1.20.", "The atoms' regions have mean volumes, in Å³, of: La 30.5, Rh 31.7 and Ir 35.7.", "The remaining notes are on the crystal's structure and ground state.", "DFT often gives a metal weak moments that the real one lacks, so this one's may not be real."]}, "run_times": {"this_property": ["Our DFT code, r²SCAN single point with Bader charges (13 atoms, 216 k-points, spin-polarised): 2.4 min on 16 vCPUs (AMD EPYC)."]}}